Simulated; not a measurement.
{"formula": "Na2Ti2Sb2O", "space_group": "I4/mmm", "property": "sound speeds, the Debye temperature, and rough estimates of the thermal conductivity", "method": {"name": "Christoffel's equation for sound, starting from the crystal as relaxed in r²SCAN", "program": "dft", "in_general": "The elastic constants, from strained cells in the ground state's own method, give the speeds and the Debye temperature. Cahill's model gives the conductivity of a glass, and Slack's formula a rough one for the crystal, with no scattering calculated and the anharmonicity guessed from Poisson's ratio. In our test on 51 measured crystals, with r²SCAN's elastic constants, Slack's was typically off by a factor of 2.6, either way. The ground state's own program gives the stresses. Our own scripts fit the elastic constants to them, and apply the published formulas.", "caveats": ["The ground state's runs didn't search the filling of the open d or f shell, so a state of lower energy, perhaps with a gap, may have been missed."]}, "values": {"longitudinal_sound_speed_of_a_polycrystal_in_km/s": null, "shear_sound_speed_of_a_polycrystal_in_km/s": null, "Debye_mean_of_the_sound_speeds_in_km/s": null, "highest_sound_speed_in_any_direction_in_km/s": null, "lowest_sound_speed_in_any_direction_in_km/s": null, "acoustic_impedance_of_a_polycrystal_in_MRayl": null, "Debye_temperature_from_the_elastic_constants_in_K": null, "least_lattice_thermal_conductivity_at_300_K_by_Cahill's_model_in_W/(m_K)": null, "lattice_thermal_conductivity_at_300_K_by_Slack's_formula_in_W/(m_K)": null}, "structure": {"cell": {"a": 4.168, "c": 16.51}, "sites": [["Na", "4e", 0, 0, 0.181], ["Ti", "4c", 0, 0.5, 0], ["Sb", "4e", 0, 0, 0.3788], ["O", "2a", 0, 0, 0]], "relaxed_in": "r²SCAN", "starting_structure": "a measured one from the Crystallography Open Database"}, "notes_on_the_results": {"notes": ["Sound, from the elastic constants by the DFT code's r²SCAN: not settled. A strained cell lies 0.7 meV per atom lower than it would if its stress were linear in the strain, so the stresses give no reliable elastic constants. That can happen where a strain lets an open shell's orbitals or spins settle into another state, or where the crystal is near an instability."]}, "run_times": {"this_calculation": ["r²SCAN relaxation in a fixed cell for the elastic constants, 9 runs (28 atoms, 6×6×6 k-mesh, spin-polarised): from 3.1 min (3 steps) to 44 min (7 steps) on 16 vCPUs, summing to 2.9 h.", "r²SCAN single point for the elastic constants (28 atoms, 6×6×6 k-mesh, spin-polarised): 70 s on 16 vCPUs (AMD EPYC).", "Together these used 47 vCPU-hours."]}}